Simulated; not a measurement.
{"formula": "LiCa2C3H", "space_group": "P4/mbm", "property": "point defect", "of": {"defect": "Si on C's site", "site": ["C", "4g", 0.3624, 0.8624, 0]}, "method": {"name": "HSE06 supercell at one k-point, with the atoms held where r²SCAN left them after a search in PBEsol, and corrected for its size", "program": "VASP 6.6.1, with our DFT code for the band gap and the permittivities, and pydefect 0.10.1 for the correction"}, "notes": ["An electron that might trap itself beside it wasn't sought. Only the nearest neighbours are listed, so longer bonds may be left out.", "The remaining notes are on the crystal's structure and ground state.", "The gap in r²SCAN is typically 20 to 30% too narrow, by our tests."], "values": {"host_band_gap_eV": 2.0, "stable_charges": [0], "transition_levels": []}, "structure": {"cell": {"a": 6.792, "c": 3.75}, "sites": [["Li", "2a", 0, 0, 0], ["Ca", "4h", 0.1815, 0.6815, 0.5], ["C", "2d", 0, 0.5, 0], ["C", "4g", 0.3624, 0.8624, 0], ["H", "2b", 0, 0, 0.5]], "relaxed_in": "r²SCAN", "starting_structure": "a measured one from the Crystallography Open Database"}, "ground_state": {"method": "r²SCAN", "program": "our DFT code", "energy_above_hull_meV_per_atom": 0, "magnetic_order": "none"}, "notes_on_the_results": {"notes": ["Charges from +2 to −2 were calculated, in a supercell of 56 atoms whose images lie 9.6 Å apart. There, at one mean-value k-point, away from Γ, VASP relaxed 15 defect structures with PBEsol, and then, with r²SCAN, the best at each charge that the defect held. A relaxation stops, often at its first step in the second functional, once it is predicted to gain under 4 meV more in the first or 8 meV in the second, and that gain is counted. One that runs out of steps may have up to 50 meV left. The size correction (after Kumagai and Oba) uses a static permittivity of 13 to 45 by axis. Of two sites it is on the one that is lowest at a charge of 0, by 2.56 eV in PBEsol. Its other charges were started only there, and on another site its levels may differ.", "VASP then ran HSE06 on two of the defect's structures and on the perfect cell, with the atoms held. Those are the states that were stable in r²SCAN or might become so, and the hybrid hasn't tested any other charge. The valence-band top is the perfect cell's highest level, moved by r²SCAN's step from its k-point to the true top, and the gap of 2.0 eV is HSE06's by our DFT code.", "The defect is neutral at every Fermi level, with no level found in the gap. No positive state was found to be stable in the gap (though the crossing (+1/0) lies only 0.17 eV inside the valence band). No negative state was found to be stable in the gap.", "Counting from the valence-band top, the study from r²SCAN's energies, in the same gap, has no level in the gap.", "At a charge of 0, it has 1 C at 1.74 Å, where C had 1 C at 1.32 Å."], "on_the_method": {"known_error": "This sort of defect wasn't checked systematically, but donors' levels deeper than 0.1 eV were 0.3 eV from measured ones on average, and anion vacancies' 0.5 eV."}}, "run_times": {"this_property": ["Our DFT code, r²SCAN single point (14 atoms, 48 k-points): 9 s on 4 vCPUs (Intel Xeon).", "Our DFT code, HSE06 single point with band energies (14 atoms, 54 k-points, bands at 4 k-points): 40 s on 16 vCPUs (Intel Xeon).", "Our DFT code, r²SCAN single point with band energies (14 atoms, 108 k-points, bands at 4 k-points): 13 s on 4 vCPUs (Intel Xeon).", "Our DFT code, r²SCAN DFPT Γ-point phonons, permittivity and Born charges with their ground state (14 atoms, 80 k-points, further k-points of its own for the field's response): 19 s on 16 vCPUs (AMD EPYC).", "Our DFT code, r²SCAN DFPT Γ-point phonons with their ground state (14 atoms, 350 k-points): 35 s on 16 vCPUs (AMD EPYC).", "pydefect, finite-size charge corrections, 14 runs: 2 to 3 s each on 4 vCPUs (AMD EPYC), summing to 31 s.", "Its runs, timed or not, include those on the perfect crystal, and the semilocal search for the defect's structures."]}}